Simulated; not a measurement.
{"formula": "Cs2TlZrOF5", "space_group": "I4mm", "property": "spin–orbit splittings at the band edges", "method": {"name": "r²SCAN with spin–orbit coupling", "program": "dft", "known_error": "In our tests on 11 semiconductors with no atom heavier than tellurium, r²SCAN's split-off energies were typically 5% under the measured ones (in Carrier and Wei, arXiv:cond-mat/0403409), while its gaps are usually too narrow, and its spin splittings have had only one test against measurement (Sakano et al., arXiv:1205.3005)."}, "notes": ["The bands, and so the gap, were made self-consistent with spin–orbit coupling, with no atom moved.", "Coordinates of k are in the reciprocal axes of the conventional cell.", "The remaining notes are on the crystal's structure and ground state.", "The gap of a halide in r²SCAN is typically 25 to 35% too narrow, by our tests.", "With spin–orbit coupling a gap in r²SCAN is usually too narrow, so it needn't be nearer the real one than the gap without."], "structure": {"cell": {"a": 6.73, "c": 9.439}, "sites": [["Cs", "4b", 0, 0.5, 0], ["Tl", "2a", 0, 0, 0.231], ["Zr", "2a", 0, 0, 0.7653], ["O", "2a", 0, 0, 0.9657], ["F", "2a", 0, 0, 0.5378], ["F", "8c", 0.2155, 0.2155, 0.7417]], "relaxed_in": "r²SCAN", "starting_structure": "a calculated one from the Materials Project"}, "values": {"r²SCAN_gap_without_the_coupling_eV": 4.6, "r²SCAN_gap_with_the_coupling_eV": 4.33, "valence_top_at": "zone-boundary point k = (0.5, 0, 0.5)", "conduction_bottom_at": "near k = (0.25, 0.25, 0)", "valence_spin_splitting_meV": 0, "valence_spin_splitting_coefficient_α_eV_Å": "under 0.05", "conduction_spin_splitting_meV": 60}, "ground_state": {"method": "r²SCAN", "program": "dft", "energy_above_hull_meV_per_atom": 27, "magnetic_order": "none"}, "notes_on_the_results": {"notes": ["Without the coupling, neither edge is a threefold level that lies clear of the other bands, so no split-off energy is given.", "Spins at the valence edge: the band's two branches lie within 1 meV of each other. Near the zone-boundary point k = (0.5, 0, 0.5) they have no splitting that is linear in k, or one with a coefficient under 0.05 eV Å. The fit gives about 0.030, which is too small to be resolved here.", "Spins at the conduction edge: the band's two branches lie 60 meV apart. The edge is a valley away from the k-points at which time reversal makes them meet, so it has no linear coefficient. Of such points the band comes nearest to the edge at the zone-boundary point k = (0.5, 0, 0.5), 71 meV higher, near which its branches part by 2αk, with α of 0.27 eV Å along [1 0 −3], 0.09 along [0 1 0], and next to nothing at right angles to both."]}, "run_times": {"this_property": ["r²SCAN+SOC single point with band energies (10 atoms, 75 k-points, with a search for the band edges over many further k-points): 14 s on 16 vCPUs (AMD EPYC)."]}}